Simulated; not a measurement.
{"material": "Fm-3m HfN(100) on Pmmn Cu₃Sn(001)", "family": "joints between two conductors", "design": {"substrate": "Cu3Sn", "film": "HfN", "fit": 1}, "method": "One abrupt interface between two stoichiometric slabs in vacuum, at 0 K, with the film strained to the substrate. Indices are on the axes of each space group's standard setting. Each crystal was relaxed beforehand in r²SCAN+rVV10 in VASP. The learned potential PET-MAD ranked its faces and endings, and with D3 chose the arrangement, and but for magnetic metals and some other magnets set the film's thinning and inner displacements and each slab's far face, which DFT holds as they are. r²SCAN+rVV10 in our DFT code (PAW, 480 eV, dipole correction) relaxed up to 6 Å on each side of the interface, and the same atoms of each slab alone, for up to three pairs of endings. The values are those of the pair with the highest work of separation less the cost of its two cuts, which is the potential's less what the bare slabs gain in DFT.", "check_against_measurements": {"summary": "The works were compared with published values for 30 pairs. The 6 pairs of solid elements, whose values rest on estimated surface energies, were 0.27 J/m² off (root mean square), but the 24 of a metal on a carbide, nitride or boride, mostly measured as liquid drops and then raised by 28% (the median by which the solid metals' calculated surface energies exceed their liquids' measured surface tensions), were 1.3 J/m² too high on average, and their differences hardly beat predicting none (1.15 against 1.26 J/m²). The work functions of 41 faces, nearly all of elements, were 0.31 eV off, and 0.11 eV too low on average. Works between other compounds, and the distance, are unchecked. About a fifth of the library was added after this comparison: most of its magnets, ordered alloys and semimetals, every crystal of over 24 atoms, and those with Pr, Nd or a noble gas.", "properties": {"work of separation": {"bar": "missed, with an error in a change of 1.18 J/m², against a bar of 0.45 and 1.44 for predicting no change", "least_change_taken_as_resolved": "1.45 J/m²"}, "contact potential": {"bar": "missed, with an error in a change of 0.41 eV, against a bar of 0.30 and 0.82 for predicting no change", "least_change_taken_as_resolved": "0.45 eV"}}}, "warnings": ["Nothing tests how far the two crystals would react in time, or whether this interface could be grown. Other faces, endings or oxygen contents can give very different values."], "substrate": {"formula": "Cu3Sn", "space_group": "Pmmn", "lattice_lengths_A": [4.282, 5.459, 4.757], "face": "(001)", "cells_in_the_ending": 1, "outer_planes_before_relaxing": "CuSn, Cu₂ at 0.9 Å, Cu₂ at 2.4 Å", "on_the_relaxed_bare_face": "each element's outermost atom lies at a depth of 0.0 Å for Sn and 0.5 Å for Cu", "bare_work_function_eV": 4.6}, "film": {"formula": "HfN", "space_group": "Fm-3m", "lattice_lengths_A": [4.514, 4.514, 4.514], "face": "(100)", "cells_in_the_ending": 1, "outer_planes_before_relaxing": "HfN, HfN at 2.3 Å", "on_the_relaxed_bare_face": "each element's outermost atom lies at a depth of 0.0 Å for N and 0.2 Å for Hf", "note": "The lattice lengths are the unstrained crystal's, and the bare levels the strained film's.", "bare_work_function_eV": 2.19}, "fit": "7 cells of HfN(100) on 3 of Cu₃Sn(001), with [013] along [110], in 70.1 Å² and 156 atoms; the film is strained by +2.0% and −3.6% in the plane and +0.5% along its normal", "values": {"work_of_separation_J_per_m2": 1.88, "shortest_distance_across_A": 2.89, "contact_potential_eV": -2.41}, "standard_errors": {}, "definitions": {"work_of_separation_J_per_m2": "The energy to part the interface into two relaxed slabs, with the film still strained.", "shortest_distance_across_A": "The shortest distance between an atom of the substrate and one of the film.", "contact_potential_eV": "The film's work function less the substrate's, on the bare faces that join."}, "search": ["the learned potential PET-MAD, with D3's dispersion, relaxed 32 placings, and has a work of separation of 1.82 J/m² for this one", "Cu₃Sn ends, before relaxing and in one cell of its face, in CuSn, Cu₂ at 0.9 Å, Cu₂ at 2.4 Å", "HfN ends, before relaxing and in one cell of its face, in HfN, HfN at 2.3 Å"], "other_endings": [], "bonding": "shortest distance across 2.89 Å (Hf–Sn, the film's atom first); contacts within 1.17 times their covalent radii and 0.7 Å of both atoms' shortest: Hf–Sn 10.0 per nm² at 2.89–3.59 Å, Hf–Cu 20.0 per nm² at 2.93–3.50 Å", "structure": {"cell_A": [[4.282, 5.459, 0.0], [-8.564, 5.459, 0.0], [0.0, 0.0, 40.32]], "symbols": "Sn Cu Cu Cu Cu Cu Cu Sn Sn Cu Cu Cu Cu Cu Cu Sn Sn Cu Cu Cu Cu Cu Cu Sn Sn Cu Cu Cu Cu Cu Cu Sn Sn Cu Cu Cu Cu Cu Cu Sn Sn Cu Cu Cu Cu Cu Cu Sn Sn Cu Cu Cu Cu Cu Cu Sn Sn Cu Cu Cu Cu Cu Cu Sn Sn Cu Cu Cu Cu Cu Cu Sn Hf N Hf N Hf N Hf N Hf N Hf N Hf N Hf N Hf N Hf N Hf N Hf N Hf N Hf N Hf N Hf N Hf N Hf N Hf N Hf N Hf N Hf N Hf N Hf N Hf N Hf N Hf N Hf N Hf N Hf N Hf N Hf N Hf N Hf N Hf N Hf N Hf N Hf N Hf N Hf N Hf N Hf N", "substrate_atoms": 72, "positions_from_the_learned_potential_A": [[-2.14, 5.46, 6.86], [-2.14, 8.19, 7.27], [-4.28, 9.53, 7.79], [-4.28, 6.85, 7.79], [-6.42, 4.15, 9.31], [-2.14, 6.77, 9.31], [-4.28, 5.46, 9.93], [-4.28, 8.19, 10.16], [-2.14, 5.46, 11.67], [-2.14, 8.19, 11.85], [-4.28, 9.54, 12.55], [-4.28, 6.84, 12.55], [-6.42, 4.11, 14.03], [-2.14, 6.81, 14.03], [-4.29, 5.46, 14.73], [-4.28, 8.19, 14.85], [-2.13, 5.44, 16.41], [-2.16, 8.2, 16.77], [-4.3, 9.59, 17.12], [-4.27, 6.79, 17.13], [-6.4, 4.21, 18.95], [-2.13, 6.64, 18.84], [-4.25, 5.46, 19.36], [-4.26, 8.2, 19.31], [-6.42, 5.46, 6.86], [-6.42, 8.19, 7.27], [-0.0, 4.07, 7.79], [0.0, 1.39, 7.79], [2.14, 4.15, 9.31], [-6.42, 6.77, 9.31], [-0.0, 0.0, 9.93], [0.0, 2.73, 10.16], [-6.42, 5.46, 11.67], [2.14, 2.73, 11.85], [0.0, 4.08, 12.55], [0.0, 1.38, 12.55], [2.14, 4.11, 14.03], [-6.42, 6.81, 14.03], [-8.56, 5.46, 14.73], [0.01, 2.72, 14.85], [-6.42, 5.46, 16.44], [-6.4, 8.18, 16.74], [0.01, 4.07, 17.11], [-0.01, 1.37, 17.19], [2.15, 4.27, 18.83], [-6.41, 6.74, 18.93], [-0.0, 0.0, 19.35], [0.05, 2.78, 19.39], [2.14, 5.46, 6.86], [-2.14, 2.73, 7.27], [-4.28, 4.07, 7.79], [0.0, 6.85, 7.79], [-2.14, 4.15, 9.31], [2.14, 6.77, 9.31], [-0.0, 5.46, 9.93], [-4.28, 2.73, 10.16], [2.14, 5.46, 11.67], [-2.14, 2.73, 11.85], [-4.28, 4.08, 12.55], [0.0, 6.84, 12.55], [-2.14, 4.11, 14.03], [2.14, 6.81, 14.03], [-0.0, 5.46, 14.71], [-4.29, 2.75, 14.85], [2.13, 5.48, 16.4], [-2.14, 2.73, 16.64], [-4.27, 4.09, 17.2], [-0.01, 6.86, 17.11], [-2.12, 4.13, 18.9], [2.14, 6.78, 18.91], [0.01, 5.46, 19.24], [-0.02, 8.13, 19.4], [-3.32, 4.73, 33.24], [-1.48, 5.9, 33.46], [-1.49, 5.9, 31.08], [-3.32, 4.73, 31.09], [-3.32, 4.73, 28.82], [-1.49, 5.9, 28.82], [-1.49, 5.91, 26.57], [-3.32, 4.73, 26.58], [-3.3, 4.74, 24.3], [-1.48, 5.91, 24.22], [-1.49, 5.93, 21.68], [-3.28, 4.75, 22.13], [-6.38, 5.51, 33.24], [-4.54, 6.68, 33.46], [-4.55, 6.68, 31.08], [-6.38, 5.51, 31.09], [-6.38, 5.51, 28.82], [-4.55, 6.68, 28.82], [-4.54, 6.68, 26.55], [-6.38, 5.51, 26.59], [-6.38, 5.51, 24.33], [-4.54, 6.68, 24.2], [-4.54, 6.71, 21.92], [-6.38, 5.51, 22.14], [-0.87, 0.83, 33.24], [0.96, 2.0, 33.46], [0.96, 2.0, 31.08], [-0.88, 0.83, 31.09], [-0.88, 0.83, 28.82], [0.96, 2.0, 28.82], [0.96, 2.0, 26.55], [-0.88, 0.83, 26.58], [-0.9, 0.82, 24.29], [0.94, 2.0, 24.21], [0.99, 1.91, 21.98], [-0.92, 0.8, 22.13], [0.35, 7.07, 33.24], [-2.1, 2.78, 33.46], [-2.1, 2.78, 31.08], [0.35, 7.07, 31.09], [0.35, 7.07, 28.82], [-2.1, 2.78, 28.82], [-2.1, 2.78, 26.56], [0.35, 7.07, 26.57], [0.36, 7.05, 24.28], [-2.1, 2.78, 24.19], [-2.1, 2.78, 21.75], [0.39, 7.0, 22.15], [-2.71, 7.85, 33.24], [-5.16, 3.56, 33.46], [-5.16, 3.56, 31.08], [-2.71, 7.85, 31.09], [-2.71, 7.85, 28.82], [-5.16, 3.56, 28.82], [-5.16, 3.56, 26.55], [-2.71, 7.85, 26.58], [-2.7, 7.84, 24.31], [-5.14, 3.56, 24.21], [-5.19, 3.66, 21.97], [-2.66, 7.83, 22.13], [-5.77, 8.63, 33.24], [-3.93, 9.8, 33.46], [-3.94, 9.8, 31.08], [-5.77, 8.63, 31.09], [-5.77, 8.63, 28.82], [-3.94, 9.8, 28.82], [-3.94, 9.8, 26.55], [-5.77, 8.63, 26.58], [-5.78, 8.63, 24.3], [-3.94, 9.79, 24.2], [-3.94, 9.76, 21.91], [-5.82, 8.64, 22.13], [-0.26, 3.95, 33.24], [1.57, 5.12, 33.46], [1.57, 5.12, 31.08], [-0.26, 3.95, 31.09], [-0.26, 3.95, 28.82], [1.57, 5.12, 28.82], [1.57, 5.12, 26.57], [-0.27, 3.95, 26.57], [-0.28, 3.97, 24.27], [1.56, 5.11, 24.23], [1.57, 5.09, 21.66], [-0.29, 4.0, 22.15]], "relaxed_positions_A": [[-2.14, 5.46, 6.86], [-2.14, 8.19, 7.27], [-4.28, 9.53, 7.79], [-4.28, 6.85, 7.79], [-6.42, 4.15, 9.31], [-2.14, 6.77, 9.31], [-4.28, 5.46, 9.93], [-4.28, 8.19, 10.16], [-2.14, 5.46, 11.67], [-2.14, 8.19, 11.85], [-4.28, 9.54, 12.55], [-4.28, 6.84, 12.55], [-6.42, 4.11, 14.03], [-2.14, 6.81, 14.03], [-4.28, 5.46, 14.72], [-4.28, 8.19, 14.9], [-2.12, 5.46, 16.45], [-2.14, 8.2, 16.79], [-4.3, 9.54, 17.2], [-4.27, 6.84, 17.21], [-6.4, 4.21, 18.93], [-2.11, 6.68, 18.92], [-4.26, 5.5, 19.38], [-4.27, 8.2, 19.47], [-6.42, 5.46, 6.86], [-6.42, 8.19, 7.27], [0.0, 4.07, 7.79], [0.0, 1.39, 7.79], [2.14, 4.15, 9.31], [-6.42, 6.77, 9.31], [-0.0, 0.0, 9.93], [0.0, 2.73, 10.16], [-6.42, 5.46, 11.67], [2.14, 2.73, 11.85], [0.0, 4.08, 12.55], [0.0, 1.38, 12.55], [2.14, 4.11, 14.03], [-6.42, 6.81, 14.03], [-8.57, 5.46, 14.72], [0.01, 2.73, 14.9], [-6.42, 5.46, 16.46], [-6.43, 8.19, 16.75], [-0.0, 4.07, 17.22], [-0.02, 1.36, 17.25], [2.12, 4.23, 18.92], [-6.43, 6.75, 18.91], [-0.01, -0.03, 19.37], [0.01, 2.75, 19.49], [2.14, 5.46, 6.86], [-2.14, 2.73, 7.27], [-4.28, 4.07, 7.79], [0.0, 6.85, 7.79], [-2.14, 4.15, 9.31], [2.14, 6.77, 9.31], [-0.0, 5.46, 9.93], [-4.28, 2.73, 10.16], [2.14, 5.46, 11.67], [-2.14, 2.73, 11.85], [-4.28, 4.08, 12.55], [0.0, 6.84, 12.55], [-2.14, 4.11, 14.03], [2.14, 6.81, 14.03], [-0.0, 5.46, 14.69], [-4.29, 2.73, 14.9], [2.12, 5.47, 16.44], [-2.14, 2.73, 16.64], [-4.26, 4.11, 17.25], [0.01, 6.86, 17.22], [-2.13, 4.14, 18.93], [2.13, 6.77, 18.94], [0.0, 5.46, 19.34], [-0.01, 8.18, 19.5], [-3.32, 4.72, 33.35], [-1.48, 5.89, 33.57], [-1.49, 5.89, 31.19], [-3.32, 4.72, 31.2], [-3.32, 4.72, 28.93], [-1.49, 5.89, 28.93], [-1.49, 5.9, 26.62], [-3.32, 4.72, 26.71], [-3.29, 4.71, 24.4], [-1.48, 5.91, 24.29], [-1.49, 5.92, 21.87], [-3.29, 4.74, 22.19], [-6.38, 5.5, 33.35], [-4.54, 6.67, 33.57], [-4.54, 6.67, 31.19], [-6.38, 5.5, 31.2], [-6.38, 5.5, 28.93], [-4.54, 6.67, 28.93], [-4.54, 6.68, 26.6], [-6.38, 5.51, 26.73], [-6.38, 5.51, 24.43], [-4.54, 6.68, 24.3], [-4.54, 6.7, 22.06], [-6.38, 5.51, 22.22], [-0.87, 0.82, 33.35], [0.96, 1.99, 33.57], [0.96, 1.99, 31.19], [-0.87, 0.82, 31.2], [-0.87, 0.83, 28.93], [0.96, 2.0, 28.93], [0.96, 1.99, 26.6], [-0.88, 0.83, 26.71], [-0.91, 0.84, 24.4], [0.95, 1.99, 24.31], [0.98, 1.93, 22.1], [-0.91, 0.81, 22.2], [0.35, 7.06, 33.35], [-2.09, 2.77, 33.57], [-2.1, 2.77, 31.19], [0.35, 7.06, 31.2], [0.35, 7.06, 28.93], [-2.1, 2.78, 28.93], [-2.1, 2.78, 26.62], [0.35, 7.07, 26.71], [0.37, 7.04, 24.37], [-2.1, 2.78, 24.27], [-2.1, 2.78, 21.83], [0.4, 6.99, 22.24], [-2.71, 7.84, 33.35], [-5.15, 3.55, 33.57], [-5.16, 3.55, 31.19], [-2.71, 7.84, 31.2], [-2.71, 7.84, 28.93], [-5.16, 3.56, 28.93], [-5.15, 3.56, 26.6], [-2.71, 7.84, 26.72], [-2.69, 7.82, 24.41], [-5.15, 3.56, 24.31], [-5.18, 3.63, 22.1], [-2.66, 7.83, 22.23], [-5.76, 8.62, 33.35], [-3.93, 9.79, 33.57], [-3.93, 9.79, 31.19], [-5.77, 8.62, 31.2], [-5.77, 8.62, 28.93], [-3.93, 9.79, 28.93], [-3.93, 9.79, 26.6], [-5.77, 8.63, 26.72], [-5.8, 8.65, 24.41], [-3.94, 9.79, 24.29], [-3.94, 9.76, 22.05], [-5.82, 8.64, 22.23], [-0.26, 3.94, 33.35], [1.58, 5.11, 33.57], [1.57, 5.11, 31.19], [-0.26, 3.94, 31.2], [-0.26, 3.94, 28.93], [1.57, 5.11, 28.93], [1.57, 5.11, 26.62], [-0.26, 3.94, 26.71], [-0.28, 3.97, 24.37], [1.57, 5.1, 24.29], [1.58, 5.09, 21.85], [-0.3, 4.01, 22.24]], "largest_force_eV_per_A": 0.079}, "run_times": ["structure search with the learned potential PET-MAD and D3 (156 atoms): 179 s on 16 vCPUs (AMD EPYC).", "r²SCAN+rVV10 relaxation of a slab in our DFT code, 3 runs (72 to 156 atoms): 82 to 632 s each on 16 vCPUs (AMD EPYC, Intel Xeon).", "r²SCAN+rVV10 single point of a slab in our DFT code (156 atoms): 452 s on 60 vCPUs (Intel Xeon).", "r²SCAN+rVV10 single point of a slab in our DFT code, 2 runs (72 to 84 atoms): 69 to 246 s each on 16 vCPUs (AMD EPYC, Intel Xeon)."]}